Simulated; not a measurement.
{"formula": "PuCoSn", "space_group": "P-62m", "property": "magnetic ground state among collinear orders", "method": {"name": "r²SCAN", "program": "dft", "known_error": "On compounds of Ce, Yb and the actinides in our tests, it told rightly whether a magnet has a net moment or is an antiferromagnet in 29 of 41, and gave moments to 30 of 43 that have no magnetic order."}, "notes": ["The moments are spins alone, and a site's is that within a sphere whose radius is about 0.4 of its atom's shortest bond.", "A label such as Co1 counts that element's sites, in the structure's order.", "The values with spin–orbit coupling rest on a further run, with no atom moved and the spins started along c. All the others leave it out. A small change in an actinide's spin doesn't show that the coupling matters little.", "The polarisation is averaged over about 0.1 eV.", "Moments that are too large can reverse the polarisation's sign, as they do in iron.", "r²SCAN puts the magnetic metals Cr, Fe and Co too low in energy beside many of their compounds, so one that has been made can seem unstable, most of all where that element is among its competing phases.", "A partly filled 5f shell has several states in r²SCAN, and a calculation can end in one that is up to 0.1 eV per atom above the lowest, with another gap and another ranking of the magnetic orders. In our tests, r²SCAN's volumes for metals with moments on plutonium ran from 6% too small to 10% too large.", "The moments on plutonium are the spins alone, without the orbital moment, which opposes the spin and is usually as large or larger. The real moments on plutonium, and their order, may be quite different, and in many such metals they vanish. With five 5f electrons plutonium's real moment is about 1 μB at most, and with six it is zero, so a larger spin here doesn't mean a larger real moment.", "In our tests r²SCAN made most magnetic metals' net moments too large, a few by over half. A weak moment can be several times too large, and even a large one may not be real.", "DFT can miss strong correlation in the 5f bands of plutonium, so the real states at the Fermi level may be quite different."], "caution": "Some of these results are doubtful; see the notes after them.", "values": {"magnetic_order": "ferrimagnetic", "kind_of_order_is_decided_in_this_method": true, "net_moment_μB_per_formula_unit": 4.46, "magnetisation_T": 0.86, "site_moments_μB": {"Pu": 4.89, "Co1": -0.09, "Co2": -1.52, "Sn": -0.06}, "spin_polarisation_at_fermi_level_percent": 71, "with_spin_orbit": {"sizes_of_spin_moments_μB": {"Pu": 4.64, "Co": {"from": 0.26, "to": 1.5}}, "net_spin_moment_μB_per_formula_unit": 4.17}, "without_it_on_the_same_k_points": {"sizes_of_spin_moments_μB": {"Pu": 4.89, "Co": {"from": 0.07, "to": 1.52}}, "net_spin_moment_μB_per_formula_unit": 4.47}, "list_of_orders": [{"order": "parallel spins on Pu with Co2 opposed", "energy_meV_per_magnetic_atom": 0}, {"order": "spins opposed in 2/3 of the Pu–Pu pairs at 3.84 Å, none at 3.88 Å and 2/3 at 5.27 Å", "energy_meV_per_magnetic_atom": 40}, {"order": "spins opposed in 2/3 of the Pu–Pu pairs at 3.84 Å, all at 3.88 Å and none at 5.27 Å", "energy_meV_per_magnetic_atom": 75}, {"order": "spins opposed in 2/3 of the Pu–Pu pairs at 3.84 Å, all at 3.88 Å and 2/3 at 5.27 Å", "energy_meV_per_magnetic_atom": 88}]}, "structure": {"cell": {"a": 7.353, "c": 3.878}, "sites": [["Pu", "3f", 0.414, 0, 0], ["Co", "1a", 0, 0, 0], ["Co", "2d", "1/3", "2/3", 0.5], ["Sn", "3g", 0.7517, 0, 0.5]], "relaxed_in": "r²SCAN", "starting_structure": "a calculated one from the Open Quantum Materials Database"}, "ground_state": {"method": "r²SCAN", "program": "dft", "energy_above_hull_meV_per_atom": 98}, "notes_on_the_results": {"notes": ["By their coarse meshes of k-points, the list's energies can be several meV off.", "The search of magnetic orders also led to another form, with space group Amm2 and 20.22 Å³ per atom, which is 12 meV per atom lower, and which the energy above the hull doesn't count. That form is ferrimagnetic, with moments of up to 4.94 μB within atomic spheres.", "Spins are opposed in all of the Co2–Pu pairs at 2.94 Å and in none of the Pu–Pu pairs at 3.84 Å.", "This is the lowest state, but for one that is told of below, found from nine collinear starts. The list's distances and energies, per magnetic atom, are from rougher runs with fewer k-points, on the structure relaxed from parallel spins. With the two compared states relaxed and with the full k-points, the best other state whose large spins aren't parallel lies 23 meV per magnetic atom higher. The list leaves out further states, from +129 up. The atoms that count as magnetic here are all of the Pu and 2/3 of the Co.", "The best other state, which lay at +40 meV per magnetic atom in the rougher runs, has relaxed into a structure that differs from the ground state's by a strain of up to 0.8% and shifts of up to 0.11 Å. A start with parallel spins that is relaxed from there ends in another form, 12 meV per atom below the one whose results are given here. So the difference between the orders holds a change of structure, and isn't only a coupling of the spins.", "Spin–orbit coupling takes the ground state's density of states at the Fermi level from 1.18 to 0.85 per eV per atom. So large a change may come from a sharp peak, and is then unreliable."]}}